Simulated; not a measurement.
{"material": "amorphous Nb₀.₆Hf₀.₄O₁.₄N₀.₆ on 4H-SiC", "family": "amorphous insulators on GaN and silicon carbide", "design": {"channel": "4H-SiC", "host": "Nb", "guest": "Hf", "share": 0.4, "nitrogen": 0.3}, "what": "band alignment of amorphous Nb₀.₆Hf₀.₄O₁.₄N₀.₆ on 4H-SiC(0001)", "method": "The line-up is the mean of 8 stacks in r²SCAN, and the insulator's edges are the median of 6 vibrating cells in dielectric-dependent PBE0. All were quenched with the learned potential PET-MAD. The channel's edges are HSE06's, with spin–orbit coupling. The code is our DFT code, but for the channel's lattice and spin–orbit shift and the permittivity, which are VASP's. The interfaces are abrupt, with no interlayer. A stack has a gap if r²SCAN gives it over 0.3 eV at its one k-point. The others are averaged in, and the barriers are unsound if they are the majority. VASP is version 6.6.1, in our patched build r9 for the channel, and our patched build r10 for the permittivity. Stacks and cells of the glass are tested by their structures, with limits of our own, and those that fail are left out of the means. A stack fails if no chain of bonds leads through its insulator, if it holds a molecule of N₂, or if it partly crystallised. A cell of the glass fails for either of the last two reasons, and also counts as partly crystallised if neighbouring cations' bond-order vectors q₆ overlap by over 0.5 on average. One with a bond between two anions is also run in r²SCAN on 2×2×2 k-points, and fails unless it has a gap of at least 0.5 eV there. Any that fail several tests are counted under only one. The method's own check against measurements was made without these tests. In 2 of the 6 cells of the glass that count, the conduction edge passes over a different number of empty levels in the snapshot than at rest, so its shift with the vibrations is partly a change of level. PET-MAD gives forces in two ways, as the gradient of its energy and by a quicker direct prediction, which needn't agree with it. The glass alone was quenched with the gradient. The stacks, and the glasses in the method's own check against measurements, were quenched with the direct forces. On average, the middles of the stacks' films are 85% as dense as the glass. The optical permittivity is from r²SCAN in VASP.", "check_against_measurements": {"summary": "Barriers for holes were compared with 18 photoemission values from three groups, mostly of simple oxides on GaN. A change of insulator within one group's values was 0.63 eV off, against 1.03 eV for predicting no change, but among the metal oxides alone it was hardly better than predicting no change. Barriers for electrons failed the same check (1.6 eV off, no better than no change), and oxynitrides, the interface's own dipole and the other properties are unchecked.", "properties": {"barrier for holes": {"bar": "missed, with an error in a change of 0.63 eV, where 0.5 was allowed and predicting no change gives 1.03", "least_change_taken_as_resolved": "0.65 eV"}}, "failed": {"barrier for electrons": "an error in a change of 1.63 eV, against a bar of 0.50 and 1.60 for predicting no change"}}, "known_limit": "Against 12 measured cases on GaN and SiC, ten of this method's conduction edges were within about 0.8 eV, as often high as low. MgO's was about 3 eV too low, and that of an oxide of Al and Ti 1.5 eV too high. So a change in the barrier for electrons between insulators was no better than predicting none.", "caveats": ["By our own rule, a cell is partly crystallised if its cations' strongest Bragg peak is over half a perfect crystal's. Glassy ones have 0.15 to 0.4 of it, and some lie between.", "The hybrid's gaps of these glasses can miss those of real films by about 2 eV either way. Silica's is 9.9 eV against a measured 8.9 (Afanas'ev and Stesmans, 2000), and MgO's barriers on GaN are 2.3 eV for holes and 0.1 for electrons, against a measured 1.2 and 2.8 (Supardan and colleagues, 2019)."], "percent_of_stacks_with_a_gap": 100.0, "channel_gap_ev": 3.137, "values": {"electron_barrier_ev": -0.669, "hole_barrier_ev": 1.031, "insulator_gap_ev": 3.499, "density_g_cm3": 6.37, "optical_permittivity": 5.544}, "standard_errors_of_sampling": {"electron_barrier_ev": 0.115, "hole_barrier_ev": 0.115, "insulator_gap_ev": 0.116, "density_g_cm3": 0.08, "optical_permittivity": 0.159}, "tests_of_the_structures": {"stacks": {"calculated": 10, "passed": 8, "partly_crystallised": 2}, "cells_of_the_glass": {"calculated": 6, "passed": 6}}, "definitions": "The barrier for holes is the channel's valence edge less the insulator's, and that for electrons is the insulator's conduction edge less the channel's. By our own rule, the glass's valence edge passes over one filled level for every 20 anions, which in oxides usually puts it 0.2 to 0.7 eV under the highest, and with nitrogen can put it further. Its conduction edge passes over up to as many empty levels that are spread over fewer than ten atoms.", "run_times": ["r²SCAN and HSE06 on the channel's crystal in our DFT code (8 atoms): 8 s on 16 vCPUs (Intel Xeon).", "melt and quench of the insulator on the channel with PET-MAD, 10 runs (274 atoms): 1,014 to 1,806 s each on 16 vCPUs (AMD EPYC, Intel Xeon).", "r²SCAN relaxation of the stack in our DFT code, 10 runs (370 atoms): 288 to 657 s each on 16 vCPUs (AMD EPYC, Intel Xeon).", "melt, quench and vibrations of the glass with PET-MAD, on its energy's gradient, 6 runs (105 atoms): 4,438 to 4,588 s each on 4 vCPUs (AMD EPYC).", "r²SCAN relaxation of the glass in our DFT code, 6 runs (105 atoms): 163 to 888 s each on 16 vCPUs (AMD EPYC, Intel Xeon).", "levels of the glass in our DFT code, once with HSE06 and twice with dielectric-dependent PBE0, 6 runs (105 atoms): 333 to 577 s each on 16 vCPUs (AMD EPYC, Intel Xeon)."]}